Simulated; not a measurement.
{"formula": "Cs2YZn3F12", "space_group": "R-3m", "property": "optical response and colour of a metal", "method": {"name": "r²SCAN", "program": "dft", "known_error": "In our tests on 21 metals, its reflectance near 633 nm missed the measured one by 4 percentage points in the median, but by 19 to 28 in copper, TiN and AuAl₂, and in an earlier test by 38 in VN."}, "notes": ["The spectrum is that of independent particles, without local fields or spin–orbit coupling. The free electrons' damping isn't calculated, but taken as 0.1 eV. The transitions between bands are smeared by 0.1 eV, and their lifetimes, which would smooth peaks and dips, are left out.", "A reflectance is a flat surface's at normal incidence, and the colour is that of its mirror reflection in daylight. They and ε are means over polarisations. The film is free-standing and has that mean ε, and the sunlight is AM1.5G. The sphere is far smaller than the wavelength, and a value for a range is a mean over photon energy.", "The lowest plasmon is taken as the first energy at which ε₁ rises through zero with an ε₂ under 2, or under 5 if that zero is sharp. The strongest peak of energy loss can lie far higher."], "caution": "The crystal's structure or ground state is in some doubt; see the notes after the results.", "structure": {"cell": {"a": 7.365, "c": 19}, "sites": [["Cs", "6c", 0, 0, 0.3872], ["Y", "3a", 0, 0, 0], ["Zn", "9d", 0.5, 0, 0.5], ["F", "18h", 0.1285, 0.8715, 0.1759], ["F", "18h", 0.1453, 0.8547, 0.9401]], "relaxed_in": "r²SCAN", "starting_structure": "a calculated one from the Alexandria database"}, "values": {"unscreened_plasma_energy_of_free_electrons_eV": 1.36, "least_unscreened_plasma_energy_over_polarisations_eV": 0.09, "polarisation_of_plasmon_and_onset": "across c", "lowest_plasmon_eV": 1.37, "interband_onset_eV": null, "width_of_clear_window_above_plasmon_eV": 6.84, "reflectance_percent": {"450 nm": 2, "550 nm": 2, "633 nm": 3, "650 nm": 2}, "permittivity_at_633_nm": {"ε1": 1.5, "ε2": 0.45}, "interband_ε2": {"0.5 eV": 11, "0.75 eV": 1.4, "1 eV": 0.26, "1.25 eV": 0.18, "1.5 eV": 0.18, "2 eV": 0.43, "3 eV": 0.1, "5 eV": 0.02}, "colour_CIELAB": {"L*": 16, "a*": 5, "b*": -1, "C*": 5}, "sunlight_absorbed_by_an_opaque_piece_percent": 83, "daylight_through_a_10_nm_film_percent": 97, "width_of_hyperbolic_range_eV": 0.69, "absorption_of_a_small_sphere_in_water_um2_per_um3": {"400 to 700 nm": 2.4, "700 to 1350 nm": 11}, "mean_interband_ε2_from_800_to_2500_nm": 1.6}, "ground_state": {"method": "r²SCAN", "program": "dft", "energy_above_hull_meV_per_atom": 20, "magnetic_order": "none"}, "notes_on_the_results": {"notes": ["The free electrons' plasma energy is 1.36 eV (1.7 across c and 0.1 along c). The plasmon is given for light polarised across c, where the crystal conducts best. With the transitions between bands, the lowest plasmon lies at 1.37 eV, where that polarisation's ε₁ rises through zero and ε₂, with the free electrons' part, is 0.33. By axis, the lowest plasmons are: 1.37 eV across c and none under 8 eV along c.", "Up to 8 eV, the mean ε₂ of the transitions between bands has local peaks of 12 at 0.5 eV and 0.43 at 2.0 eV. For light polarised across c, the ε₂ of the transitions between bands is already over 1 at 0.3 eV, the lowest energy that is looked at, so no onset is given. But it falls under 1 higher up. Counting only energies below 5 eV, it stays there longest from 0.82 eV, and that stretch ends at 8.21 eV. It stays under 1 from the plasmon up to 8.21 eV, which is a clear window of 6.84 eV.", "Between 0.5 and 5 eV, a small sphere of it in water absorbs with its most prominent peak at 0.93 eV, where its cross-section for each volume is 80 μm² per μm³ and ε is −3.5 + 0.83i for the polarisation that absorbs most. The sphere's plasmon needs ε₁ near −3.5 and a small ε₂.", "From 0.59 eV to 1.28 eV the crystal is hyperbolic: ε₁ is negative for one polarisation and positive for another, and in both larger in size than ε₂. The loss matters least at 0.88 eV, where ε is −4.4 + 1.0i across c and 2.3 + 0.02i along c. Its lower end is set by the negative ε₁, and just beyond it ε is −12 + 13i across c. Its upper end is set by the negative ε₁, and just beyond it ε is −0.34 + 0.35i across c.", "The remaining notes are on the crystal's structure and ground state.", "The ground state's Fermi level lies about 0.5 eV below a gap of about 5.6 eV, with 1 hole between them for every 18 atoms.", "By the formula's charges, its anions' p bands have holes, which r²SCAN tends to spread too far. A real crystal would probably trap those, on single anions or between two, and so have a gap."]}, "run_times": {"this_property": ["r²SCAN single point with independent-particle optics (18 atoms, 6×6×6 k-mesh, 169 bands, k·p interpolation between the k-points): 2.4 min on 4 vCPUs (Intel Xeon)."]}}